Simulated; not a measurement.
{"material": "amorphous Ho₀.₆Hf₀.₄O₁.₇ on GaN", "family": "amorphous insulators on GaN and silicon carbide", "design": {"channel": "GaN", "host": "Ho", "guest": "Hf", "share": 0.4, "nitrogen": 0}, "what": "one cell of amorphous Ho₀.₆Hf₀.₄O₁.₇", "formula": "Hf15Ho22O63", "method": "Quenched from the melt with the learned potential PET-MAD, which also gave the vibrations, and relaxed with its cell in r²SCAN (our DFT code). The gap with vibrations is from one snapshot, so its difference from the gap at rest is noisy. A gap is at Γ. It passes over one filled level for every 20 anions, and up to as many empty ones that are spread over fewer than ten atoms. The optical permittivity is from r²SCAN in VASP.", "check_against_measurements": {"summary": "Barriers for holes were compared with 18 photoemission values from three groups, mostly of simple oxides on GaN. A change of insulator within one group's values was 0.63 eV off, against 1.03 eV for predicting no change, but among the metal oxides alone it was hardly better than predicting no change. Barriers for electrons failed the same check (1.6 eV off, no better than no change), and oxynitrides, the interface's own dipole and the other properties are unchecked.", "properties": {"barrier for holes": {"bar": "missed, with an error in a change of 0.63 eV, where 0.5 was allowed and predicting no change gives 1.03", "least_change_taken_as_resolved": "0.65 eV"}}, "failed": {"barrier for electrons": "an error in a change of 1.63 eV, against a bar of 0.50 and 1.60 for predicting no change"}}, "known_limit": "Against 12 measured cases on GaN and SiC, ten of this method's conduction edges were within about 0.8 eV, as often high as low. MgO's was about 3 eV too low, and that of an oxide of Al and Ti 1.5 eV too high. So a change in the barrier for electrons between insulators was no better than predicting none. Where our DFT code holds a lanthanide's 4f shell in the core, it uses pslibrary's PAW files with an added f projector. That projector was set by agreement with VASP, so a repeat in VASP isn't wholly independent.", "caveats": ["The learned potential treated Ho as Y. DFT has Ho with its 4f shell in the core, so the edges leave out any 4f levels.", "By our own rule, a cell is partly crystallised if its cations' strongest Bragg peak is over half a perfect crystal's. Glassy ones have 0.15 to 0.4 of it, and some lie between.", "The hybrid's gaps of these glasses can miss those of real films by about 2 eV either way. Silica's is 9.9 eV against a measured 8.9 (Afanas'ev and Stesmans, 2000), and MgO's barriers on GaN are 2.3 eV for holes and 0.1 for electrons, against a measured 1.2 and 2.8 (Supardan and colleagues, 2019)."], "quench_ps": 13.8, "partly_crystallised": false, "density_g_cm3": 8.966, "optical_permittivity_zz": 3.949, "gap_ev": {"r2scan": 4.619, "hse06": 5.644, "dielectric_dependent_pbe0": 6.417, "dielectric_dependent_pbe0_with_vibrations": 6.135}, "cations": {"Hf": {"anions_around": 6.133, "median_bond_angstrom": 2.092}, "Ho": {"anions_around": 6.682, "median_bond_angstrom": 2.28}}, "largest_force_left_ev_angstrom": 0.036, "structure_from_learned_potential": {"lattice_angstrom": [[11.119, 0.0, 0.0], [0.0, 11.119, 0.0], [0.0, 0.0, 11.119]], "sites_fractional": [["O", 0.049, 0.0829, 0.9961], ["Hf", 0.7933, 0.161, 0.4701], ["Ho", 0.6336, 0.9596, 0.6832], ["O", 0.2157, 0.8115, 0.1289], ["Hf", 0.9163, 0.9067, 0.3656], ["O", 0.823, 0.109, 0.8779], ["O", 0.1443, 0.5388, 0.8548], ["Hf", 0.6606, 0.3498, 0.2081], ["O", 0.305, 0.5586, 0.0915], ["Ho", 0.423, 0.2012, 0.5076], ["Ho", 0.2594, 0.9695, 0.695], ["O", 0.5997, 0.3792, 0.8227], ["O", 0.0968, 0.0825, 0.7463], ["O", 0.35, 0.1066, 0.7953], ["O", 0.785, 0.8836, 0.0105], ["Ho", 0.2025, 0.172, 0.9088], ["O", 0.2788, 0.2785, 0.1353], ["O", 0.7329, 0.2511, 0.0796], ["Ho", 0.9582, 0.9632, 0.8356], ["O", 0.733, 0.016, 0.3701], ["O", 0.4966, 0.183, 0.0039], ["Hf", 0.4642, 0.2469, 0.8333], ["O", 0.5442, 0.9974, 0.1633], ["O", 0.1421, 0.3709, 0.6425], ["O", 0.3664, 0.7529, 0.942], ["O", 0.8166, 0.8431, 0.7537], ["O", 0.1637, 0.0628, 0.2579], ["O", 0.3116, 0.3432, 0.894], ["O", 0.5477, 0.4556, 0.0845], ["Ho", 0.6574, 0.0558, 0.9867], ["Ho", 0.6658, 0.6563, 0.269], ["Ho", 0.176, 0.724, 0.9183], ["O", 0.9517, 0.6181, 0.6694], ["O", 0.1675, 0.4599, 0.2594], ["O", 0.7752, 0.4987, 0.1767], ["O", 0.8944, 0.8063, 0.5158], ["Ho", 0.0677, 0.193, 0.5781], ["O", 0.5946, 0.1286, 0.7849], ["Ho", 0.9834, 0.4407, 0.7506], ["O", 0.4092, 0.0799, 0.3364], ["O", 0.7728, 0.3238, 0.3574], ["O", 0.1289, 0.8292, 0.7554], ["O", 0.2452, 0.5767, 0.602], ["Ho", 0.4215, 0.6989, 0.4863], ["Hf", 0.122, 0.9667, 0.1128], ["O", 0.0701, 0.3179, 0.9075], ["Ho", 0.4103, 0.8567, 0.1028], ["Ho", 0.1369, 0.2532, 0.2764], ["Hf", 0.7134, 0.7742, 0.8819], ["O", 0.8451, 0.3727, 0.8696], ["Ho", 0.3845, 0.436, 0.2445], ["Ho", 0.7293, 0.4802, 0.9796], ["O", 0.5072, 0.27, 0.2523], ["Hf", 0.8023, 0.6745, 0.5939], ["O", 0.9633, 0.9286, 0.1909], ["O", 0.7367, 0.4893, 0.6513], ["Ho", 0.9177, 0.2345, 0.0023], ["Ho", 0.7457, 0.2478, 0.7405], ["O", 0.5757, 0.4838, 0.3299], ["O", 0.7856, 0.5732, 0.4363], ["O", 0.3989, 0.3282, 0.6716], ["O", 0.0297, 0.6218, 0.1296], ["Ho", 0.096, 0.7309, 0.572], ["Hf", 0.278, 0.4516, 0.7445], ["O", 0.9992, 0.3321, 0.1573], ["O", 0.5214, 0.5325, 0.5554], ["Hf", 0.9069, 0.766, 0.0949], ["O", 0.83, 0.6543, 0.9711], ["Ho", 0.147, 0.4401, 0.0471], ["Hf", 0.5533, 0.952, 0.3573], ["O", 0.0476, 0.3411, 0.4253], ["Hf", 0.1887, 0.4627, 0.464], ["Hf", 0.6658, 0.4369, 0.4835], ["Hf", 0.4086, 0.1455, 0.1566], ["O", 0.9572, 0.0811, 0.4372], ["O", 0.0655, 0.5932, 0.4207], ["O", 0.2457, 0.0946, 0.5383], ["O", 0.5982, 0.7806, 0.4108], ["Hf", 0.4543, 0.5979, 0.9946], ["O", 0.6149, 0.6156, 0.8944], ["O", 0.4092, 0.5593, 0.8083], ["Ho", 0.2563, 0.9557, 0.3951], ["O", 0.322, 0.583, 0.3712], ["O", 0.2845, 0.8287, 0.5529], ["O", 0.5396, 0.7054, 0.1167], ["O", 0.5879, 0.9029, 0.8754], ["Hf", 0.5729, 0.5388, 0.7281], ["O", 0.6306, 0.2631, 0.5351], ["O", 0.0911, 0.8378, 0.3845], ["O", 0.8929, 0.2774, 0.6122], ["O", 0.5119, 0.0011, 0.5311], ["Ho", 0.1755, 0.6684, 0.2592], ["O", 0.0324, 0.8437, 0.9815], ["O", 0.2955, 0.0307, 0.053], ["Ho", 0.9402, 0.4744, 0.2991], ["O", 0.8311, 0.7624, 0.2614], ["O", 0.6412, 0.7145, 0.6849], ["O", 0.7713, 0.0745, 0.6213], ["O", 0.3963, 0.8388, 0.3149], ["O", 0.3026, 0.3262, 0.406]]}, "structure_after_r2scan": {"lattice_angstrom": [[11.164, 0.268, -0.373], [0.268, 11.003, -0.109], [-0.373, -0.109, 11.046]], "sites_fractional": [["O", 0.051, 0.0851, 0.9847], ["Hf", 0.7958, 0.157, 0.4748], ["Ho", 0.6418, 0.9648, 0.6788], ["O", 0.2124, 0.8164, 0.1428], ["Hf", 0.9185, 0.9026, 0.3643], ["O", 0.8187, 0.1035, 0.8786], ["O", 0.1386, 0.5399, 0.8552], ["Hf", 0.6602, 0.3475, 0.2013], ["O", 0.3098, 0.5554, 0.0921], ["Ho", 0.4259, 0.2008, 0.5145], ["Ho", 0.2614, 0.9654, 0.7016], ["O", 0.5986, 0.3795, 0.8219], ["O", 0.1001, 0.0835, 0.7423], ["O", 0.3498, 0.1061, 0.8026], ["O", 0.7664, 0.8748, 0.0167], ["Ho", 0.2053, 0.1733, 0.914], ["O", 0.2807, 0.2805, 0.1302], ["O", 0.7399, 0.242, 0.0817], ["Ho", 0.9598, 0.9691, 0.8155], ["O", 0.7354, 0.012, 0.3704], ["O", 0.502, 0.1784, 0.0043], ["Hf", 0.4618, 0.2473, 0.8339], ["O", 0.5422, 0.9908, 0.1674], ["O", 0.1339, 0.3733, 0.6445], ["O", 0.3527, 0.7554, 0.9486], ["O", 0.8106, 0.835, 0.748], ["O", 0.1448, 0.0627, 0.2658], ["O", 0.3102, 0.3433, 0.896], ["O", 0.5529, 0.4501, 0.0742], ["Ho", 0.6641, 0.0537, 0.9852], ["Ho", 0.6766, 0.6563, 0.2706], ["Ho", 0.1631, 0.7229, 0.9273], ["O", 0.9538, 0.6168, 0.6658], ["O", 0.1707, 0.4648, 0.2581], ["O", 0.7753, 0.4941, 0.1782], ["O", 0.8964, 0.8052, 0.5147], ["Ho", 0.0729, 0.1945, 0.5749], ["O", 0.5916, 0.135, 0.7706], ["Ho", 0.9724, 0.4363, 0.749], ["O", 0.4006, 0.0846, 0.3319], ["O", 0.7762, 0.3213, 0.3615], ["O", 0.1259, 0.8313, 0.7543], ["O", 0.2367, 0.5771, 0.6064], ["Ho", 0.4374, 0.7084, 0.4833], ["Hf", 0.1119, 0.9703, 0.1134], ["O", 0.0669, 0.32, 0.9083], ["Ho", 0.4009, 0.8549, 0.1139], ["Ho", 0.1537, 0.2553, 0.2714], ["Hf", 0.7042, 0.7709, 0.8727], ["O", 0.8417, 0.3698, 0.8705], ["Ho", 0.3852, 0.4421, 0.2516], ["Ho", 0.7289, 0.481, 0.9791], ["O", 0.5141, 0.2718, 0.253], ["Hf", 0.8014, 0.6845, 0.5961], ["O", 0.9592, 0.9269, 0.1885], ["O", 0.7361, 0.4902, 0.6586], ["Ho", 0.9201, 0.236, 0.0014], ["Ho", 0.7416, 0.2496, 0.7381], ["O", 0.5784, 0.4925, 0.3241], ["O", 0.787, 0.5694, 0.4408], ["O", 0.3901, 0.3273, 0.6712], ["O", 0.0508, 0.6332, 0.0956], ["Ho", 0.0956, 0.7282, 0.5747], ["Hf", 0.2671, 0.4541, 0.7505], ["O", 0.0024, 0.3345, 0.1585], ["O", 0.5176, 0.526, 0.5493], ["Hf", 0.9064, 0.7659, 0.0862], ["O", 0.829, 0.6478, 0.9623], ["Ho", 0.1457, 0.4459, 0.0473], ["Hf", 0.557, 0.9529, 0.358], ["O", 0.0592, 0.3342, 0.4208], ["Hf", 0.1922, 0.464, 0.465], ["Hf", 0.6692, 0.438, 0.4842], ["Hf", 0.4177, 0.1461, 0.1546], ["O", 0.9577, 0.074, 0.4466], ["O", 0.0594, 0.5892, 0.4165], ["O", 0.2518, 0.0941, 0.5424], ["O", 0.6175, 0.7826, 0.4182], ["Hf", 0.4501, 0.5967, 0.9951], ["O", 0.6067, 0.6207, 0.8959], ["O", 0.4055, 0.558, 0.8071], ["Ho", 0.2589, 0.9562, 0.3976], ["O", 0.3194, 0.593, 0.3775], ["O", 0.2966, 0.8292, 0.5571], ["O", 0.5365, 0.7022, 0.1243], ["O", 0.5871, 0.9122, 0.8588], ["Hf", 0.5656, 0.5379, 0.7262], ["O", 0.6343, 0.2643, 0.5355], ["O", 0.095, 0.8346, 0.3921], ["O", 0.8932, 0.2786, 0.6137], ["O", 0.5175, 0.0082, 0.5263], ["Ho", 0.164, 0.6699, 0.2642], ["O", 0.0182, 0.852, 0.9731], ["O", 0.2896, 0.0328, 0.0634], ["Ho", 0.9329, 0.4587, 0.3129], ["O", 0.8474, 0.7485, 0.2564], ["O", 0.6291, 0.7142, 0.6802], ["O", 0.784, 0.0716, 0.6287], ["O", 0.4064, 0.8405, 0.3236], ["O", 0.3117, 0.3303, 0.4034]]}, "run_times": ["r²SCAN and HSE06 on the channel's crystal in our DFT code (4 atoms): 11 s on 16 vCPUs (Intel Xeon).", "melt, quench and vibrations of the glass with PET-MAD, 6 runs (100 atoms): 1,640 to 2,567 s each on 4 vCPUs (AMD EPYC).", "r²SCAN relaxation of the glass in our DFT code, 6 runs (100 atoms): 196 to 1,130 s each on 16 vCPUs (Intel Xeon).", "levels of the glass in our DFT code, once with HSE06 and twice with dielectric-dependent PBE0, 6 runs (100 atoms): 489 to 712 s each on 16 vCPUs (AMD EPYC, Intel Xeon).", "melt and quench of the insulator on the channel with PET-MAD, 10 runs (285 atoms): 786 to 1,831 s each on 16 vCPUs (AMD EPYC, Intel Xeon).", "r²SCAN relaxation of the stack in our DFT code, 10 runs (375 atoms): 547 to 1,899 s each on 16 vCPUs (AMD EPYC, Intel Xeon)."]}